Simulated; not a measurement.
{"material": "amorphous In₄₄Sn₃₆Zn₂₀ oxide", "family": "amorphous oxide semiconductors", "design": {"base": "In", "second": "Zn", "second_percent": 20, "third": "Sn", "third_percent": 36, "fourth": null, "fourth_percent": 0}, "nominal_atomic_percent": {"In": 17.05, "O": 61.24, "Sn": 13.95, "Zn": 7.75}, "method": "One cell of this glass, which learned potentials quenched from the melt and DFT then relaxed. One cell's values scatter about the glass's. Springs kept the hot anions from pairing. So fast a quench leaves more disorder than a real glass has, and the composition may really crystallise or unmix. VASP then calculated the cells in r²SCAN+rVV10 at one k-point, without spin. A cell counts as relaxed if no force is over 0.15 eV/Å. A learned potential proposes how the ions follow a strain or a field, and directions in which it slides are pinned. That can leave one cell's modulus a fifth too high. The moduli are Voigt's averages, an upper bound. Neighbours are counted within 1.32 times the cation's usual distance to its three nearest anions, and their means are over the cations. The mean bond length averages each kind of bond's median. The formation energy is from the elements' crystals and molecules, whose runs had their own cutoff and k-meshes, with no correction. The electrons' responses are plain r²SCAN's. ε∞ is from our DFT code, by perturbation theory on a 3×3×3 mesh, with the cells as VASP had relaxed them. The ions' part of κ is VASP's, with Born charges from a finite field at one k-point. The spectrum is VASP's, of independent electrons on a 3×3×3 mesh, with the empty bands raised by HSE06's shift. Tauc's line is fitted where α is 30,000 to 200,000 per cm, and no gap is given where it ends well below the cells' lowest transitions. The index is at 633 nm, from our DFT code's ε∞, with that spectrum's dispersion.", "check_against_measurements": {"summary": "Against measurements on dense films and bulk glasses of oxides and oxynitrides, this method's mean error, and its root-mean-square error in a change, were: density 1% low and 5% (45 cases); Young's modulus 18% low and 21% (29 cases); index 1% high and 3% (34 cases); dielectric constant κ 3% low and 37% (76 cases); Tauc gap 13% low and 23% (31 cases, and 1 with no value). Over amorphous materials of all sorts, they were 1% high and 2% for 50 bond lengths, and 1% high and 13% for 53 coordination numbers. No formation energy or thermal conductivity was compared. Those cases had ε∞ from VASP's finite field at one k-point, so the index and κ with our DFT code's ε∞ haven't been compared with measurements.", "properties": {"density": {"bar": "met", "least_change_taken_as_resolved": "12%"}, "Young's modulus": {"bar": "missed, with an error in a change of 21% (23% among films), against a bar of 11% and 64% for predicting no change", "least_change_taken_as_resolved": "26%"}, "refractive index": {"bar": "missed, with an error in a change of 4.1% among films, against a bar of 3.5% and 19% for predicting no change", "least_change_taken_as_resolved": "7%"}, "dielectric constant κ": {"bar": "missed, with an error in a change of 37% (45% among films), against a bar of 15% and 90% for predicting no change", "least_change_taken_as_resolved": "57%"}, "mean bond length": {"bar": "missed, with an error in a change of 2.7% among films, against a bar of 2% and 22% for predicting no change", "least_change_taken_as_resolved": "4%"}, "mean coordination number": {"bar": "missed, with an error in a change of 13% (15% among films), against a bar of 10% and 69% for predicting no change", "least_change_taken_as_resolved": "17%"}}}, "atoms_in_the_cell": {"In": 18, "O": 63, "Sn": 14, "Zn": 8}, "density_g_per_cm3": 6.666, "youngs_modulus_gpa": 114.718, "mean_coordination": 5.475, "mean_bond_length_angstrom": 2.101, "formation_energy_ev_per_atom": -1.743, "static_dielectric_constant": 16.871, "refractive_index": 2.186, "bulk_modulus_gpa": 115.851, "shear_modulus_gpa": 42.967, "electronic_dielectric_constant": 4.474, "hse06_gap_between_levels_at_gamma_ev": 2.203, "failures": [], "structure_from_the_learned_potential": {"cubic_cell_side_angstrom": 10.956, "positions_angstrom": {"In": [[7.983, 1.857, 10.538], [10.754, 6.53, 7.922], [0.313, 4.775, 4.977], [9.518, 3.297, 2.288], [3.379, 2.142, 9.675], [2.149, 9.7, 1.11], [4.452, 4.863, 1.259], [0.901, 1.186, 4.769], [8.657, 1.827, 5.328], [2.764, 5.548, 7.444], [4.618, 8.141, 2.368], [0.311, 1.352, 10.813], [10.702, 3.135, 7.925], [5.284, 10.681, 0.041], [3.844, 5.217, 4.459], [5.668, 4.405, 8.988], [3.56, 10.781, 3.995], [9.152, 10.912, 2.714]], "O": [[6.943, 2.898, 6.05], [2.467, 7.723, 1.87], [2.051, 9.221, 4.601], [10.782, 7.926, 2.876], [4.698, 2.55, 7.943], [10.019, 9.136, 6.529], [0.822, 4.768, 7.028], [6.208, 5.486, 7.29], [7.822, 6.449, 1.62], [7.681, 5.983, 4.9], [8.599, 3.703, 0.498], [10.756, 1.475, 6.518], [1.55, 3.153, 4.1], [9.372, 1.251, 1.067], [10.428, 5.029, 3.107], [8.175, 8.782, 4.185], [3.933, 0.194, 9.417], [4.218, 3.288, 2.61], [6.729, 0.467, 9.462], [7.378, 3.513, 3.11], [8.743, 6.366, 7.406], [6.868, 8.536, 6.636], [3.767, 8.91, 7.464], [2.879, 8.784, 10.266], [10.571, 10.498, 4.181], [6.072, 8.411, 9.189], [7.37, 3.078, 8.807], [10.209, 4.823, 9.357], [2.824, 0.701, 5.906], [2.432, 1.524, 0.53], [4.19, 6.697, 5.996], [0.4, 10.264, 0.288], [1.077, 10.639, 8.29], [9.008, 9.938, 9.102], [0.422, 3.104, 1.107], [3.986, 10.205, 1.826], [1.389, 2.939, 9.398], [9.922, 1.578, 9.184], [4.86, 9.129, 4.275], [2.27, 4.83, 1.394], [10.819, 6.01, 0.647], [6.25, 1.383, 1.053], [0.203, 8.043, 9.375], [9.941, 1.94, 3.752], [10.445, 6.888, 5.418], [6.912, 5.562, 10.229], [6.159, 9.009, 1.046], [9.522, 3.768, 6.133], [8.642, 7.458, 10.277], [1.951, 5.78, 9.491], [8.278, 0.574, 6.986], [1.929, 6.013, 4.149], [3.448, 4.099, 6.071], [4.318, 6.206, 8.742], [8.916, 9.352, 1.337], [1.614, 7.416, 7.201], [1.954, 0.748, 2.975], [4.858, 1.441, 4.353], [4.78, 6.789, 0.568], [5.738, 0.036, 6.725], [4.425, 3.746, 10.496], [7.43, 0.606, 3.853], [5.112, 5.999, 3.041]], "Sn": [[9.894, 9.004, 10.601], [0.987, 6.348, 2.379], [6.091, 2.004, 2.941], [7.801, 4.727, 6.46], [8.878, 5.529, 10.838], [10.111, 10.877, 7.704], [0.174, 8.686, 4.749], [1.92, 8.889, 8.551], [6.537, 1.607, 7.675], [2.223, 2.659, 2.24], [0.966, 4.557, 10.65], [5.387, 7.419, 7.523], [6.641, 7.451, 10.878], [8.529, 7.66, 5.815]], "Zn": [[8.804, 7.837, 2.57], [3.277, 6.924, 10.315], [7.199, 9.787, 8.305], [3.952, 2.298, 5.951], [3.925, 10.86, 7.437], [3.278, 8.28, 5.598], [6.533, 10.005, 5.016], [7.077, 5.449, 3.145]]}}, "structure_relaxed_by_dft": {"cubic_cell_side_angstrom": 10.943, "positions_angstrom": {"In": [[7.978, 1.863, 10.511], [10.748, 6.526, 7.925], [0.305, 4.775, 4.973], [9.503, 3.297, 2.281], [3.371, 2.141, 9.659], [2.14, 9.679, 1.127], [4.476, 4.855, 1.259], [0.895, 1.189, 4.758], [8.635, 1.83, 5.301], [2.764, 5.54, 7.434], [4.633, 8.125, 2.372], [0.309, 1.348, 10.8], [10.69, 3.133, 7.914], [5.273, 10.666, 0.035], [3.839, 5.206, 4.448], [5.656, 4.403, 8.975], [3.554, 10.756, 3.992], [9.136, 10.896, 2.701]], "O": [[6.913, 2.894, 6.019], [2.475, 7.708, 1.876], [2.043, 9.224, 4.6], [10.78, 7.93, 2.86], [4.694, 2.551, 7.935], [10.01, 9.121, 6.532], [0.818, 4.765, 7.02], [6.193, 5.49, 7.283], [7.811, 6.434, 1.614], [7.672, 5.957, 4.912], [8.546, 3.703, 0.508], [10.756, 1.475, 6.515], [1.551, 3.157, 4.091], [9.358, 1.251, 1.057], [10.416, 5.028, 3.099], [8.173, 8.757, 4.18], [3.923, 0.192, 9.408], [4.225, 3.283, 2.619], [6.716, 0.491, 9.441], [7.373, 3.498, 3.125], [8.741, 6.344, 7.408], [6.865, 8.523, 6.626], [3.764, 8.899, 7.454], [2.875, 8.778, 10.267], [10.544, 10.489, 4.18], [6.062, 8.41, 9.177], [7.389, 3.105, 8.757], [10.189, 4.806, 9.351], [2.809, 0.697, 5.899], [2.44, 1.528, 0.531], [4.185, 6.682, 5.988], [0.399, 10.252, 0.293], [1.07, 10.634, 8.294], [8.992, 9.935, 9.094], [0.415, 3.102, 1.104], [3.987, 10.188, 1.828], [1.39, 2.936, 9.378], [9.901, 1.583, 9.173], [4.858, 9.101, 4.277], [2.283, 4.821, 1.384], [10.801, 6.01, 0.645], [6.245, 1.378, 1.049], [0.213, 8.034, 9.374], [9.938, 1.942, 3.742], [10.429, 6.877, 5.405], [6.899, 5.559, 10.208], [6.164, 9.009, 1.045], [9.505, 3.756, 6.126], [8.631, 7.45, 10.252], [1.942, 5.776, 9.476], [8.268, 0.581, 6.962], [1.927, 6.008, 4.147], [3.443, 4.09, 6.066], [4.309, 6.204, 8.743], [8.899, 9.336, 1.331], [1.614, 7.416, 7.186], [1.945, 0.745, 2.966], [4.85, 1.422, 4.352], [4.785, 6.787, 0.577], [5.739, 0.025, 6.719], [4.439, 3.726, 10.495], [7.418, 0.594, 3.842], [5.118, 5.994, 3.046]], "Sn": [[9.881, 8.994, 10.587], [0.99, 6.345, 2.373], [6.076, 1.997, 2.936], [7.786, 4.707, 6.48], [8.86, 5.523, 10.823], [10.094, 10.869, 7.69], [0.166, 8.68, 4.742], [1.926, 8.887, 8.547], [6.532, 1.612, 7.654], [2.227, 2.659, 2.237], [0.961, 4.552, 10.637], [5.374, 7.416, 7.513], [6.634, 7.451, 10.858], [8.517, 7.638, 5.814]], "Zn": [[8.798, 7.817, 2.562], [3.272, 6.914, 10.32], [7.184, 9.786, 8.277], [3.944, 2.29, 5.946], [3.924, 10.853, 7.426], [3.257, 8.257, 5.591], [6.53, 9.984, 5.01], [7.079, 5.44, 3.153]]}}, "run_times": ["r²SCAN response to a field in our DFT code, 4 runs (96 to 103 atoms): 25 to 30 s each on one H100."]}